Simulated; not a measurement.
{"formula": "SrMgF4", "space_group": "Cmc2_1", "property": "dielectric response", "method": {"name": "r²SCAN perturbation theory, at 0 K", "program": "dft", "known_error": "In our tests against measurements, in r²SCAN, electronic permittivities of main-group and closed-shell compounds were typically 4% too high (65 crystals), and static ones under 20 were 4% off (85, mostly measured at room temperature)."}, "notes": ["The indices and the reflectance, at normal incidence, hold well below the gap and above the vibrations, and the polarisability is by Clausius and Mossotti's relation. A single permittivity is a mean over directions, and the single index and the reflectance follow from the mean electronic permittivity. The principal indices are listed lowest first, and the birefringence is their spread.", "Tensors have x along a and y in the plane of a and b, and a Born tensor is that of the atom at its site's listed position, with a row for each direction of the field. An element's sites are numbered in the structure's order.", "The listed frequencies are harmonic, at Γ and transverse, with each degenerate set given once. Stability away from Γ wasn't calculated.", "The static permittivity is for a cell that keeps its shape, so it leaves out any part from a piezoelectric strain.", "The remaining notes are on the crystal's structure and ground state.", "The gap of a halide in r²SCAN is typically 25 to 35% too narrow, by our tests."], "values": {"static_permittivity": 10.2, "electronic_permittivity": 2.1, "ionic_permittivity": 8.12, "refractive_index": 1.45, "principal_refractive_indices": [1.434, 1.451, 1.458], "birefringence": 0.024, "reflectance_below_the_gap": 0.033, "electronic_polarisability_Å3_per_formula_unit": 5.09, "static_permittivity_tensor": [[6.75, 0, 0], [0, 16.4, 0], [0, 0, 7.52]], "electronic_permittivity_tensor": [[2.13, 0, 0], [0, 2.06, 0], [0, 0, 2.11]], "born_charges_e": [{"site": "Sr", "mean": 2.43, "tensor": [[2.61, 0, 0], [0, 2.23, 0.14], [0, 0.13, 2.43]]}, {"site": "Mg", "mean": 1.98, "tensor": [[1.95, 0, 0], [0, 1.97, -0.05], [0, 0, 2.01]]}, {"site": "F1", "mean": -1.07, "tensor": [[-1.27, 0, 0], [0, -0.89, -0.1], [0, -0.08, -1.06]]}, {"site": "F2", "mean": -1.14, "tensor": [[-1.13, 0, 0], [0, -1.16, -0.13], [0, -0.17, -1.12]]}, {"site": "F3", "mean": -1.12, "tensor": [[-1.18, 0, 0], [0, -0.96, -0.04], [0, -0.04, -1.22]]}, {"site": "F4", "mean": -1.07, "tensor": [[-0.98, 0, 0], [0, -1.19, -0.12], [0, -0.12, -1.05]]}], "infrared_active_frequencies_cm-1": [61, 93, 121, 128, 135, 172, 178, 192, 196, 225, 225, 229, 265, 283, 290, 299, 317, 321, 345, 354, 374, 413, 454, 476, 501, 503, 518], "permittivity_that_each_adds": [3.77, 0.27, 0.39, 0.39, 0.6, 0.17, 0.18, 0.51, 0.0, 0.01, 0.0, 0.22, 0.02, 0.0, 0.58, 0.07, 0.05, 0.0, 0.19, 0.11, 0.14, 0.08, 0.0, 0.11, 0.03, 0.13, 0.08], "other_optical_frequencies_cm-1": [103, 192, 202, 235, 301, 501], "highest_polar_longitudinal_frequency_cm-1": 575}, "structure": {"cell": {"a": 3.942, "b": 14.403, "c": 5.61}, "sites": [["Sr", "4a", 0, 0.1578, 0], ["Mg", "4a", 0, 0.4156, 0.0532], ["F", "4a", 0, 0.0844, 0.5743], ["F", "4a", 0, 0.2984, 0.2457], ["F", "4a", 0, 0.3384, 0.7684], ["F", "4a", 0, 0.4659, 0.3888]], "relaxed_in": "r²SCAN", "starting_structure": "a measured one from the Crystallography Open Database"}, "ground_state": {"method": "r²SCAN", "program": "dft", "energy_above_hull_meV_per_atom": 18, "magnetic_order": "none"}, "notes_on_the_results": {"notes": ["Of the 8.12 that the ions add to the mean permittivity, 3.77 comes from the vibration at 61 cm⁻¹ (kinetic energy 51% Sr and 45% F). The polar vibrations' mean frequency, weighted by what each adds and taken over inverse squares, is 83 cm⁻¹.", "The lowest optical vibration's kinetic energy is 51% Sr and 45% F, and the highest one's 71% F and 28% Mg."]}, "run_times": {"this_property": ["r²SCAN DFPT Γ-point phonons, permittivity and Born charges with their ground state (12 atoms, 60 k-points, further k-points of its own for the field's response): 22 s on 16 vCPUs (AMD EPYC)."]}}